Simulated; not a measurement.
{"formula": "C8H12I2", "space_group": "C2/c", "property": "band gap under pressure", "method": {"name": "r²SCAN+rVV10, from cells of slightly less and more volume with the shape and atoms relaxed, at 0 K", "program": "dft", "known_error": "In our tests of r²SCAN on nine mostly stiff crystals without moments, the gap's dE/d ln V was on average 1.0 eV from the measured one and its dE/dP 7 meV per GPa, though a soft crystal's error per GPa can be many times that."}, "notes": ["Its molecules, chains or layers are only weakly bound to one another, so the modulus, and any slope per GPa, is rough.", "The slopes leave out spin–orbit coupling, which can change them.", "The remaining notes are on the crystal's structure and ground state.", "In a crystal of molecules, the gap in r²SCAN+rVV10 was typically 35 to 45% narrower than by G₀W₀ in our tests."], "caution": "Some of these results are doubtful; see the notes after them.", "values": {"gap_slope_with_pressure_meV_per_GPa": -114, "gap_slope_with_log_volume_eV": 1.02, "least_direct_gap_slope_with_log_volume_eV": 0.49, "hydrostatic_bulk_modulus_GPa": 9.0}, "structure": {"cell": {"a": 12.552, "b": 6.379, "c": 12.743, "beta": 94.55}, "sites": [["C", "8f", 0.0382, 0.1637, 0.127], ["C", "8f", 0.038, 0.0339, 0.2099], ["C", "8f", 0.0497, 0.3213, 0.3933], ["C", "8f", 0.1196, 0.1687, 0.048], ["H", "8f", 0.0165, 0.48, 0.3888], ["H", "8f", 0.0809, 0.1463, 0.9687], ["H", "8f", 0.0865, 0.3004, 0.4735], ["H", "8f", 0.1111, 0.3097, 0.338], ["H", "8f", 0.1568, 0.3241, 0.0484], ["H", "8f", 0.1823, 0.0519, 0.0621], ["I", "8f", 0.1557, 0.2106, 0.7326]], "relaxed_in": "r²SCAN+rVV10", "starting_structure": "a measured one from the Crystallography Open Database"}, "ground_state": {"method": "r²SCAN+rVV10", "program": "dft", "energy_above_hull_meV_per_atom": 140, "band_gap_eV": 3.27, "band_gap_with_spin_orbit_eV": 3.21, "magnetic_order": "none"}, "notes_on_the_results": {"notes": ["With 2% less and more volume (steps of 0.02 in ln V), and the shape and atoms relaxed, the pressure changes by +0.19 and −0.17 GPa, which is a bulk modulus of 9.0 GPa. Each 1% of volume changes a by 0.26%, b by 0.48% and c by 0.28%, and the angles too.", "The r²SCAN+rVV10 gap changes by −20 meV when squeezed and by +20 meV when stretched, so dE/d ln V is 1.02 eV and dE/dP is −113.5 meV per GPa.", "The least direct gap changes by −9 meV when squeezed and by +10 meV when stretched, so its dE/d ln V is 0.49 eV and its dE/dP is −54.1 meV per GPa.", "A slope of under 1 eV in the volume is within the method's error, so even its sign is unsure.", "The remaining notes are on the crystal's structure and ground state.", "Its volume ends 5% smaller than in the measured structure from which it began. The calculation leaves out thermal and zero-point expansion."]}, "run_times": {"this_property": ["r²SCAN+rVV10 relaxation in a fixed cell, 9 runs (44 atoms, 80 k-points): from 17 s (2 steps) to 56 s (8 steps) on 16 vCPUs (Intel Xeon), summing to 4.9 min.", "r²SCAN+rVV10 single point with band energies, 3 runs (44 atoms, 24 k-points, bands at 34 k-points): 11 to 14 s each on 16 vCPUs (Intel Xeon), summing to 38 s.", "Together these used 88 vCPU-minutes."]}}